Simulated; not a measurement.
{"formula": "Mg2Ge", "space_group": "Fm-3m", "property": "the gap and the moments in a hybrid functional", "method": {"name": "a hybrid functional, starting from the crystal as relaxed in r²SCAN", "program": "dft", "settings": {"hybrid": "B3LYP"}, "run_in": "B3LYP", "as_run": ["The DFT code calculated the crystal as relaxed in r²SCAN, with no atom moved, in B3LYP, which has 20% exact exchange at every range, with parameters fitted to molecules."], "in_general": "Bands and any moments are made self-consistent in the hybrid from the ground state's magnetic order, with atoms held and without spin–orbit coupling. The less a crystal screens, the more exact exchange it needs. In our tests against 125 nonmagnetic solids' measured gaps, HSE06 was mostly nearer where PBE0 gave under 5 eV, which averaged 0.5 too wide. PBE0 was nearer above. Beyond 6.5 eV both fell short. The DFT code gives the levels and the moments, and our own scripts find the band edges among them."}, "notes": ["The DFT code calculated the crystal as relaxed in r²SCAN, with no atom moved, in B3LYP, which has 20% exact exchange at every range, with parameters fitted to molecules."], "values": {"band_gap_by_B3LYP_in_eV": 1.22}, "structure": {"cell": {"a": 6.367}, "sites": [["Mg", "8c", 0.25, 0.25, 0.25], ["Ge", "4a", 0, 0, 0]], "relaxed_in": "r²SCAN", "starting_structure": "a measured one from the Crystallography Open Database"}, "notes_on_the_results": {"notes": ["Band gap (B3LYP): 1.22 eV, indirect, from Γ to X. The least direct gap is 2.16 eV, at Γ. r²SCAN's own gap is 0.44 eV, and its least direct gap is 1.67 eV."]}, "run_times": {"this_calculation": ["B3LYP single point (3 atoms, 6×6×6 k-mesh): 5 s on 16 vCPUs (Intel Xeon).", "B3LYP single point with band energies (3 atoms, 6×6×6 k-mesh, bands at 1 k-point): 6 s on 16 vCPUs (Intel Xeon).", "Together these used 2.9 vCPU-minutes."]}}